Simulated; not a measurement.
{"series": "on several surfaces: Ru(EtCp)₂ binds at X–H and loses EtCp as EtCpH", "what_changes": "the surface", "about": "These values are gathered from the members' own records, and the series may have further members that aren't given here. A pair of members is compared in the methods that have both. The methods disagree on it if two put it in opposite orders, each by more than any stated margin, and it's otherwise too close to tell if one is within that margin. Signs are counted likewise. A percentage is null where the mean size is within the margin. Agreement between methods doesn't show that they're right.", "quantities": [{"quantity": "the barrier from the lowest earlier minimum on the surface to the saddle, in eV", "methods_and_checks": ["Plane-wave PAW DFT on slabs in the DFT code, with no zero-point terms. A learned potential proposed the structures, r²SCAN+rVV10 converged them, and any other method is a single point on those. This sort of step missed our check against measurements. Against 4 measured apparent activation energies, of silanes with silica's OH and of water with Al–CH₃, with zero-point terms added, r²SCAN+rVV10 was off by 0.27 eV on average (31% of their mean size), and too low in 2. On the same structures the error was 0.26 eV (30%) in HSE06-D3(BJ), 0.28 eV (33%) in rev-vdW-DF2, 0.48 eV (56%) in RPBE. Of 5 differences over 0.3 eV between those cases, r²SCAN+rVV10 had the right sign in 3, and was off by 0.45 eV (55%) on average. One reference was measured in supercritical CO₂, and one is our slope through two measured rates. No barrier of a metal precursor, or on a nitride, was checked. As a rough test of energies, one molecule's ligand exchanges in r²SCAN+rVV10 released this share of a whole cycle's measured heat, which includes the film's condensation: 72% for Al₂O₃. RPBE has no dispersion term, so can put a state that dispersion binds, as it does a large adsorbed molecule, far too high. The methods' agreement is therefore also counted without it."], "members": [{"member": "hydroxylated monoclinic HfO₂(-111), with 2.3 terminal OH and 2.3 bridging OH per nm²", "note": "Its own record lists a doubt. Its largest rise ends at a product far above its lowest.", "r²SCAN+rVV10": 1.98, "HSE06-D3(BJ)": 2.17, "rev-vdW-DF2": 1.83, "RPBE": 1.87, "ωB97M-V": 2.25}, {"member": "hydroxylated α-Al₂O₃(0001), with 15.3 bridging OH per nm²", "note": "Its own record lists a doubt.", "r²SCAN+rVV10": 3.65, "HSE06-D3(BJ)": 3.91, "rev-vdW-DF2": 3.5, "RPBE": 3.89}, {"member": "β-Si₃N₄(0001) with 6.0 NH₂ and 6.0 NH per nm²", "r²SCAN+rVV10": 2.93, "HSE06-D3(BJ)": 3.14, "rev-vdW-DF2": 2.87, "RPBE": 3.61, "ωB97M-V": 3.4}], "agreement": {"margin": 0.03, "all methods but RPBE": {"on_each_member's_sign": {"agree": 3, "disagree": 0}, "on_each_pair's_order": {"agree": 3, "disagree": 0}}, "all methods": {"on_each_member's_sign": {"agree": 3, "disagree": 0}, "on_each_pair's_order": {"agree": 3, "disagree": 0}}, "HSE06-D3(BJ) against r²SCAN+rVV10": {"on_each_member's_sign": {"agree": 3, "disagree": 0}, "on_each_pair's_order": {"agree": 3, "disagree": 0}, "mean_difference": 0.22, "mean_absolute_difference_as_percent_of_the_mean_size": 7.7, "mean_absolute_difference_in_changes_between_members_as_percent_of_their_mean_size": 4.2}, "rev-vdW-DF2 against r²SCAN+rVV10": {"on_each_member's_sign": {"agree": 3, "disagree": 0}, "on_each_pair's_order": {"agree": 3, "disagree": 0}, "mean_difference": -0.12, "mean_absolute_difference_as_percent_of_the_mean_size": 4.2, "mean_absolute_difference_in_changes_between_members_as_percent_of_their_mean_size": 5.4}, "ωB97M-V against r²SCAN+rVV10": {"on_each_member's_sign": {"agree": 2, "disagree": 0}, "on_each_pair's_order": {"agree": 1, "disagree": 0}, "mean_difference": 0.37, "mean_absolute_difference_as_percent_of_the_mean_size": 15.1, "mean_absolute_difference_in_changes_between_members_as_percent_of_their_mean_size": 21.1}, "RPBE against r²SCAN+rVV10": {"on_each_member's_sign": {"agree": 3, "disagree": 0}, "on_each_pair's_order": {"agree": 3, "disagree": 0}, "mean_difference": 0.27, "mean_absolute_difference_as_percent_of_the_mean_size": 12.0, "mean_absolute_difference_in_changes_between_members_as_percent_of_their_mean_size": 47.3}}}, {"quantity": "the largest rise on the whole way from the reactants to the products, any desorption included, in eV", "methods_and_checks": ["Plane-wave PAW DFT on slabs in the DFT code, with no zero-point terms. A learned potential proposed the structures, r²SCAN+rVV10 converged them, and any other method is a single point on those. This sort of step missed our check against measurements. Against 4 measured apparent activation energies, of silanes with silica's OH and of water with Al–CH₃, with zero-point terms added, r²SCAN+rVV10 was off by 0.27 eV on average (31% of their mean size), and too low in 2. On the same structures the error was 0.26 eV (30%) in HSE06-D3(BJ), 0.28 eV (33%) in rev-vdW-DF2, 0.48 eV (56%) in RPBE. Of 5 differences over 0.3 eV between those cases, r²SCAN+rVV10 had the right sign in 3, and was off by 0.45 eV (55%) on average. One reference was measured in supercritical CO₂, and one is our slope through two measured rates. No barrier of a metal precursor, or on a nitride, was checked. As a rough test of energies, one molecule's ligand exchanges in r²SCAN+rVV10 released this share of a whole cycle's measured heat, which includes the film's condensation: 72% for Al₂O₃. RPBE has no dispersion term, so can put a state that dispersion binds, as it does a large adsorbed molecule, far too high. The methods' agreement is therefore also counted without it."], "members": [{"member": "hydroxylated monoclinic HfO₂(-111), with 2.3 terminal OH and 2.3 bridging OH per nm²", "note": "Its own record lists a doubt. Its largest rise ends at a product far above its lowest.", "r²SCAN+rVV10": 2.99, "HSE06-D3(BJ)": 3.18, "rev-vdW-DF2": 2.72, "RPBE": 2.64, "ωB97M-V": 3.21}, {"member": "hydroxylated α-Al₂O₃(0001), with 15.3 bridging OH per nm²", "note": "Its own record lists a doubt.", "r²SCAN+rVV10": 3.65, "HSE06-D3(BJ)": 3.91, "rev-vdW-DF2": 3.5, "RPBE": 4.35}, {"member": "β-Si₃N₄(0001) with 6.0 NH₂ and 6.0 NH per nm²", "r²SCAN+rVV10": 2.93, "HSE06-D3(BJ)": 3.14, "rev-vdW-DF2": 2.87, "RPBE": 3.9, "ωB97M-V": 3.4}], "agreement": {"margin": 0.03, "all methods but RPBE": {"on_each_member's_sign": {"agree": 3, "disagree": 0}, "on_each_pair's_order": {"agree": 2, "disagree": 1}}, "all methods": {"on_each_member's_sign": {"agree": 3, "disagree": 0}, "on_each_pair's_order": {"agree": 2, "disagree": 1}}, "HSE06-D3(BJ) against r²SCAN+rVV10": {"on_each_member's_sign": {"agree": 3, "disagree": 0}, "on_each_pair's_order": {"agree": 3, "disagree": 0}, "mean_difference": 0.22, "mean_absolute_difference_as_percent_of_the_mean_size": 6.9, "mean_absolute_difference_in_changes_between_members_as_percent_of_their_mean_size": 9.7}, "rev-vdW-DF2 against r²SCAN+rVV10": {"on_each_member's_sign": {"agree": 3, "disagree": 0}, "on_each_pair's_order": {"agree": 2, "disagree": 1}, "mean_difference": -0.16, "mean_absolute_difference_as_percent_of_the_mean_size": 5.0, "mean_absolute_difference_in_changes_between_members_as_percent_of_their_mean_size": 29.2}, "ωB97M-V against r²SCAN+rVV10": {"on_each_member's_sign": {"agree": 2, "disagree": 0}, "on_each_pair's_order": {"agree": 0, "disagree": 1}, "mean_difference": 0.345, "mean_absolute_difference_as_percent_of_the_mean_size": 11.7, "mean_absolute_difference_in_changes_between_members_as_percent_of_their_mean_size": 416.7}, "RPBE against r²SCAN+rVV10": {"on_each_member's_sign": {"agree": 3, "disagree": 0}, "on_each_pair's_order": {"agree": 2, "disagree": 1}, "mean_difference": 0.44, "mean_absolute_difference_as_percent_of_the_mean_size": 21.1, "mean_absolute_difference_in_changes_between_members_as_percent_of_their_mean_size": 183.3}}}, {"quantity": "the saddle's energy from the gas, in eV", "methods_and_checks": ["Plane-wave PAW DFT on slabs in the DFT code, with no zero-point terms. A learned potential proposed the structures, r²SCAN+rVV10 converged them, and any other method is a single point on those. This sort of step missed our check against measurements. Against 4 measured apparent activation energies, of silanes with silica's OH and of water with Al–CH₃, with zero-point terms added, r²SCAN+rVV10 was off by 0.27 eV on average (31% of their mean size), and too low in 2. On the same structures the error was 0.26 eV (30%) in HSE06-D3(BJ), 0.28 eV (33%) in rev-vdW-DF2, 0.48 eV (56%) in RPBE. Of 5 differences over 0.3 eV between those cases, r²SCAN+rVV10 had the right sign in 3, and was off by 0.45 eV (55%) on average. One reference was measured in supercritical CO₂, and one is our slope through two measured rates. No barrier of a metal precursor, or on a nitride, was checked. As a rough test of energies, one molecule's ligand exchanges in r²SCAN+rVV10 released this share of a whole cycle's measured heat, which includes the film's condensation: 72% for Al₂O₃. RPBE has no dispersion term, so can put a state that dispersion binds, as it does a large adsorbed molecule, far too high. The methods' agreement is therefore also counted without it."], "members": [{"member": "hydroxylated monoclinic HfO₂(-111), with 2.3 terminal OH and 2.3 bridging OH per nm²", "note": "Its own record lists a doubt. Its largest rise ends at a product far above its lowest.", "r²SCAN+rVV10": 0.9, "HSE06-D3(BJ)": 0.86, "rev-vdW-DF2": 0.98, "RPBE": 2.37, "ωB97M-V": 1.12}, {"member": "hydroxylated α-Al₂O₃(0001), with 15.3 bridging OH per nm²", "note": "Its own record lists a doubt.", "r²SCAN+rVV10": 2.59, "HSE06-D3(BJ)": 2.74, "rev-vdW-DF2": 2.61, "RPBE": 4.35}, {"member": "β-Si₃N₄(0001) with 6.0 NH₂ and 6.0 NH per nm²", "r²SCAN+rVV10": 2.19, "HSE06-D3(BJ)": 2.33, "rev-vdW-DF2": 2.23, "RPBE": 3.9, "ωB97M-V": 2.61}], "agreement": {"margin": 0.03, "all methods but RPBE": {"on_each_member's_sign": {"agree": 3, "disagree": 0}, "on_each_pair's_order": {"agree": 3, "disagree": 0}}, "all methods": {"on_each_member's_sign": {"agree": 3, "disagree": 0}, "on_each_pair's_order": {"agree": 3, "disagree": 0}}, "HSE06-D3(BJ) against r²SCAN+rVV10": {"on_each_member's_sign": {"agree": 3, "disagree": 0}, "on_each_pair's_order": {"agree": 3, "disagree": 0}, "mean_difference": 0.0833, "mean_absolute_difference_as_percent_of_the_mean_size": 5.8, "mean_absolute_difference_in_changes_between_members_as_percent_of_their_mean_size": 11.2}, "rev-vdW-DF2 against r²SCAN+rVV10": {"on_each_member's_sign": {"agree": 3, "disagree": 0}, "on_each_pair's_order": {"agree": 3, "disagree": 0}, "mean_difference": 0.0467, "mean_absolute_difference_as_percent_of_the_mean_size": 2.5, "mean_absolute_difference_in_changes_between_members_as_percent_of_their_mean_size": 3.6}, "ωB97M-V against r²SCAN+rVV10": {"on_each_member's_sign": {"agree": 2, "disagree": 0}, "on_each_pair's_order": {"agree": 1, "disagree": 0}, "mean_difference": 0.32, "mean_absolute_difference_as_percent_of_the_mean_size": 20.7, "mean_absolute_difference_in_changes_between_members_as_percent_of_their_mean_size": 15.5}, "RPBE against r²SCAN+rVV10": {"on_each_member's_sign": {"agree": 3, "disagree": 0}, "on_each_pair's_order": {"agree": 3, "disagree": 0}, "mean_difference": 1.65, "mean_absolute_difference_as_percent_of_the_mean_size": 87.0, "mean_absolute_difference_in_changes_between_members_as_percent_of_their_mean_size": 17.2}}}, {"quantity": "the adsorption energy, in eV", "methods_and_checks": ["Plane-wave PAW DFT on slabs in the DFT code, with no zero-point terms. A learned potential proposed the structures, r²SCAN+rVV10 converged them, and any other method is a single point on those. This sort of step missed our check against measurements. Against 4 measured apparent activation energies, of silanes with silica's OH and of water with Al–CH₃, with zero-point terms added, r²SCAN+rVV10 was off by 0.27 eV on average (31% of their mean size), and too low in 2. On the same structures the error was 0.26 eV (30%) in HSE06-D3(BJ), 0.28 eV (33%) in rev-vdW-DF2, 0.48 eV (56%) in RPBE. Of 5 differences over 0.3 eV between those cases, r²SCAN+rVV10 had the right sign in 3, and was off by 0.45 eV (55%) on average. One reference was measured in supercritical CO₂, and one is our slope through two measured rates. No barrier of a metal precursor, or on a nitride, was checked. As a rough test of energies, one molecule's ligand exchanges in r²SCAN+rVV10 released this share of a whole cycle's measured heat, which includes the film's condensation: 72% for Al₂O₃. RPBE has no dispersion term, so can put a state that dispersion binds, as it does a large adsorbed molecule, far too high. The methods' agreement is therefore also counted without it."], "members": [{"member": "hydroxylated monoclinic HfO₂(-111), with 2.3 terminal OH and 2.3 bridging OH per nm²", "note": "Its own record lists a doubt. In its adsorbed state a bond of the surface's own has already changed. Its largest rise ends at a product far above its lowest.", "r²SCAN+rVV10": -1.08, "HSE06-D3(BJ)": -1.31, "rev-vdW-DF2": -0.85, "RPBE": 0.5, "ωB97M-V": -1.13}, {"member": "hydroxylated α-Al₂O₃(0001), with 15.3 bridging OH per nm²", "note": "Its own record lists a doubt.", "r²SCAN+rVV10": -1.06, "HSE06-D3(BJ)": -1.17, "rev-vdW-DF2": -0.89, "RPBE": 0.46}, {"member": "β-Si₃N₄(0001) with 6.0 NH₂ and 6.0 NH per nm²", "r²SCAN+rVV10": -0.73, "HSE06-D3(BJ)": -0.81, "rev-vdW-DF2": -0.64, "RPBE": 0.3, "ωB97M-V": -0.79}], "agreement": {"margin": 0.03, "all methods but RPBE": {"on_each_member's_sign": {"agree": 3, "disagree": 0}, "on_each_pair's_order": {"agree": 2, "disagree": 1}}, "all methods": {"on_each_member's_sign": {"agree": 0, "disagree": 3}, "on_each_pair's_order": {"agree": 0, "disagree": 3}}, "HSE06-D3(BJ) against r²SCAN+rVV10": {"on_each_member's_sign": {"agree": 3, "disagree": 0}, "on_each_pair's_order": {"agree": 2, "disagree": 0, "too_close_to_tell": 1}, "mean_difference": -0.14, "mean_absolute_difference_as_percent_of_the_mean_size": 14.6, "mean_absolute_difference_in_changes_between_members_as_percent_of_their_mean_size": 42.9}, "rev-vdW-DF2 against r²SCAN+rVV10": {"on_each_member's_sign": {"agree": 3, "disagree": 0}, "on_each_pair's_order": {"agree": 2, "disagree": 0, "too_close_to_tell": 1}, "mean_difference": 0.163, "mean_absolute_difference_as_percent_of_the_mean_size": 17.1, "mean_absolute_difference_in_changes_between_members_as_percent_of_their_mean_size": 40.0}, "ωB97M-V against r²SCAN+rVV10": {"on_each_member's_sign": {"agree": 2, "disagree": 0}, "on_each_pair's_order": {"agree": 1, "disagree": 0}, "mean_difference": -0.055, "mean_absolute_difference_as_percent_of_the_mean_size": 6.1, "mean_absolute_difference_in_changes_between_members_as_percent_of_their_mean_size": 2.9}, "RPBE against r²SCAN+rVV10": {"on_each_member's_sign": {"agree": 0, "disagree": 3}, "on_each_pair's_order": {"agree": 0, "disagree": 2, "too_close_to_tell": 1}, "mean_difference": 1.38, "mean_absolute_difference_as_percent_of_the_mean_size": 143.9, "mean_absolute_difference_in_changes_between_members_as_percent_of_their_mean_size": 157.1}}}, {"quantity": "the reaction energy, in eV", "methods_and_checks": ["Plane-wave PAW DFT on slabs in the DFT code, with no zero-point terms. A learned potential proposed the structures, r²SCAN+rVV10 converged them, and any other method is a single point on those. This sort of step missed our check against measurements. Against 4 measured apparent activation energies, of silanes with silica's OH and of water with Al–CH₃, with zero-point terms added, r²SCAN+rVV10 was off by 0.27 eV on average (31% of their mean size), and too low in 2. On the same structures the error was 0.26 eV (30%) in HSE06-D3(BJ), 0.28 eV (33%) in rev-vdW-DF2, 0.48 eV (56%) in RPBE. Of 5 differences over 0.3 eV between those cases, r²SCAN+rVV10 had the right sign in 3, and was off by 0.45 eV (55%) on average. One reference was measured in supercritical CO₂, and one is our slope through two measured rates. No barrier of a metal precursor, or on a nitride, was checked. As a rough test of energies, one molecule's ligand exchanges in r²SCAN+rVV10 released this share of a whole cycle's measured heat, which includes the film's condensation: 72% for Al₂O₃. RPBE has no dispersion term, so can put a state that dispersion binds, as it does a large adsorbed molecule, far too high. The methods' agreement is therefore also counted without it."], "members": [{"member": "hydroxylated monoclinic HfO₂(-111), with 2.3 terminal OH and 2.3 bridging OH per nm²", "note": "Its own record lists a doubt. Its largest rise ends at a product far above its lowest.", "r²SCAN+rVV10": 0.59, "HSE06-D3(BJ)": 0.54, "rev-vdW-DF2": 0.77, "RPBE": 1.57, "ωB97M-V": 0.68}, {"member": "hydroxylated α-Al₂O₃(0001), with 15.3 bridging OH per nm²", "note": "Its own record lists a doubt. In RPBE another of its products lies lower.", "r²SCAN+rVV10": 1.32, "HSE06-D3(BJ)": 1.27, "rev-vdW-DF2": 1.36, "RPBE": 1.92}, {"member": "β-Si₃N₄(0001) with 6.0 NH₂ and 6.0 NH per nm²", "note": "In RPBE another of its products lies lower.", "r²SCAN+rVV10": 1.92, "HSE06-D3(BJ)": 1.92, "rev-vdW-DF2": 1.86, "RPBE": 2.22, "ωB97M-V": 2.03}], "agreement": {"margin": 0.03, "all methods but RPBE": {"on_each_member's_sign": {"agree": 3, "disagree": 0}, "on_each_pair's_order": {"agree": 3, "disagree": 0}}, "all methods": {"on_each_member's_sign": {"agree": 3, "disagree": 0}, "on_each_pair's_order": {"agree": 3, "disagree": 0}}, "HSE06-D3(BJ) against r²SCAN+rVV10": {"on_each_member's_sign": {"agree": 3, "disagree": 0}, "on_each_pair's_order": {"agree": 3, "disagree": 0}, "mean_difference": -0.0333, "mean_absolute_difference_as_percent_of_the_mean_size": 2.6, "mean_absolute_difference_in_changes_between_members_as_percent_of_their_mean_size": 3.8}, "rev-vdW-DF2 against r²SCAN+rVV10": {"on_each_member's_sign": {"agree": 3, "disagree": 0}, "on_each_pair's_order": {"agree": 3, "disagree": 0}, "mean_difference": 0.0533, "mean_absolute_difference_as_percent_of_the_mean_size": 7.3, "mean_absolute_difference_in_changes_between_members_as_percent_of_their_mean_size": 18.0}, "ωB97M-V against r²SCAN+rVV10": {"on_each_member's_sign": {"agree": 2, "disagree": 0}, "on_each_pair's_order": {"agree": 1, "disagree": 0}, "mean_difference": 0.1, "mean_absolute_difference_as_percent_of_the_mean_size": 8.0, "mean_absolute_difference_in_changes_between_members_as_percent_of_their_mean_size": 1.5}, "RPBE against r²SCAN+rVV10": {"on_each_member's_sign": {"agree": 3, "disagree": 0}, "on_each_pair's_order": {"agree": 3, "disagree": 0}, "mean_difference": 0.627, "mean_absolute_difference_as_percent_of_the_mean_size": 49.1, "mean_absolute_difference_in_changes_between_members_as_percent_of_their_mean_size": 51.1}}}]}